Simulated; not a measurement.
{"formula": "Li2ZrN2", "space_group": "P-3m1", "property": "spin–orbit splittings at the band edges", "method": {"name": "r²SCAN with spin–orbit coupling", "program": "dft", "known_error": "In our tests on 11 semiconductors with no atom heavier than tellurium, r²SCAN's split-off energies were typically 5% under the measured ones (in Carrier and Wei, arXiv:cond-mat/0403409), while its gaps are usually too narrow, and its spin splittings have had only one test against measurement (Sakano et al., arXiv:1205.3005)."}, "notes": ["The bands, and so the gap, were made self-consistent with spin–orbit coupling, with no atom moved.", "The crystal has an inversion, which with time reversal keeps every level twofold, so no band's spins are split.", "The remaining notes are on the crystal's structure and ground state.", "The gap in r²SCAN is typically 20 to 30% too narrow, by our tests."], "structure": {"cell": {"a": 3.279, "c": 5.428}, "sites": [["Li", "2d", "1/3", "2/3", 0.3842], ["Zr", "1a", 0, 0, 0], ["N", "2d", "1/3", "2/3", 0.777]], "relaxed_in": "r²SCAN", "starting_structure": "a calculated one from the Materials Project"}, "values": {"r²SCAN_gap_without_the_coupling_eV": 2.12, "r²SCAN_gap_with_the_coupling_eV": 2.11, "valence_top_at": "Γ", "conduction_bottom_at": "L", "valence_spin_splitting_meV": 0, "valence_spin_splitting_coefficient_α_eV_Å": 0, "conduction_spin_splitting_meV": 0, "conduction_spin_splitting_coefficient_α_eV_Å": 0}, "ground_state": {"method": "r²SCAN", "program": "dft", "energy_above_hull_meV_per_atom": 0, "magnetic_order": "none"}, "notes_on_the_results": {"notes": ["Without the coupling, neither edge is a threefold level that lies clear of the other bands, so no split-off energy is given."]}, "run_times": {"this_property": ["r²SCAN+SOC single point with band energies (5 atoms, 240 k-points, with a search for the band edges over many further k-points): 8 s on 4 vCPUs (AMD EPYC)."]}}